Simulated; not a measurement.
{"formula": "SrCO3", "space_group": "C2/m", "property": "orbital make-up of the electronic states", "method": {"name": "r²SCAN, with Löwdin's projections of the states", "program": "our DFT code", "known_error": "In our tests on 61 crystals, our DFT code and VASP agreed within 0.05 eV on a centre and 1 point on a share nine times in ten, but another choice of orbitals often changes a share by 10 to 60% of itself, and typically moves a centre by 0.1 eV, or by 0.3 for an early metal's d and 0.7 for a metal's p."}, "notes": ["Our DFT code projects the states on free atoms' orbitals, made orthogonal by Löwdin's method, and our own script averages over energy, so counts and shares are approximate.", "A shell's centre is the mean energy of the middle 80% of its filled states, over all its element's atoms, and its marks are the means around their 10% and 90% points. Its count includes its share of the bonds, so a formally empty shell has one too.", "What a shell has below the lowest energy that is counted, as in the 2s bands of N, O and F, is left out, so its count can be short.", "Energies are from the valence-band top, and states are counted down to −12 eV. A shell may have gaps between its marks, so its centre is a mean and needn't be a level. Weight in a distant band can pull a mark far out, and the centre too.", "The shares of the highest filled and the lowest empty state are means over any states that are degenerate with them. Those within 0.3 eV can differ, since a flatter band nearby can outweigh that state.", "The empty d shell of Sr is projected on for the shares, and not for the counts.", "The d shell of Sr is wide enough to take in part of the neighbours' states, so its weight in the filled states can be too high.", "The remaining notes are on the crystal's structure and ground state.", "The gap in r²SCAN is typically 20 to 30% too narrow, by our tests."], "caution": "Some of these results are doubtful; see the notes after them.", "structure": {"cell": {"a": 6.947, "b": 5.112, "c": 8.234, "beta": 112.91}, "sites": [["Sr", "2a", 0, 0, 0], ["Sr", "2c", 0, 0, 0.5], ["C", "4i", 0.4582, 0, 0.2685], ["O", "4i", 0.3771, 0, 0.591], ["O", "8j", 0.1289, 0.282, 0.802]], "relaxed_in": "r²SCAN", "starting_structure": "a calculated one from the Materials Project"}, "values": {"filled_shells": {"C 2p": {"electrons_per_atom": 1.4, "centre_eV": -5.97, "lower_mark_eV": -6.4, "upper_mark_eV": -5.5}, "O 2p": {"electrons_per_atom": 4.9, "centre_eV": -3.1, "lower_mark_eV": -6.8, "upper_mark_eV": -0.7}}, "shares_within_0.3_eV_of_the_valence_band_top_percent": {"O 2p": 98, "Sr 4d": 1, "the rest": 1}, "shares_within_0.3_eV_of_the_conduction_band_bottom_percent": {"Sr 4d": 21, "C 2p": 10, "O 2p": 8, "the rest": 61}, "shares_of_the_highest_filled_state_percent": {"O 2p": 98, "Sr 4d": 2}, "shares_of_the_lowest_empty_state_percent": {"Sr 4d": 16, "C 2p": 7, "O 2p": 6, "the rest": 71}}, "ground_state": {"method": "r²SCAN", "program": "our DFT code", "energy_above_hull_meV_per_atom": 46, "magnetic_order": "none"}, "notes_on_the_results": {"notes": ["The rest of the states lies in shells that aren't named, such as most elements' outer s, or in no orbital, as between the atoms. At the conduction-band bottom it is so large that the named shells are a poor description. Most metals' empty p shells aren't projected on, so their neighbours' counts and shares take in part of that weight.", "The remaining notes are on the crystal's structure and ground state.", "The crystal lies 46 meV per atom above another structure of this formula, a measured one (COD 9008198) in space group Pnma."]}, "run_times": {"this_property": ["Our DFT code, r²SCAN single point with density of states, 2 runs (10 atoms, 7×7×7 k-mesh, 14×14×14 k-mesh for the density of states): 42 to 68 s each on 16 vCPUs (Intel Xeon).", "Of these, the runs added for the analysis of the shells (methods run: r²SCAN) used 18 vCPU-minutes.", "Of these, the runs added for the analysis of the band edges (methods run: r²SCAN) used 11 vCPU-minutes.", "A calculation may also rest on runs that weren't added for it."]}}